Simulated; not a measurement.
{"formula": "Ba2Pd6CuSb", "space_group": "C2/m", "property": "Mössbauer parameters", "of": {"nucleus": "121Sb"}, "method": {"name": "r²SCAN", "program": "dft", "known_error": "In our tests its isomer shifts missed 16 measured ones by 0.5 mm/s on average, and its quadrupole couplings missed 83 measured ones of various elements, three of them Sb's, by 10% in the median."}, "notes": ["The parameters are for atoms at rest. Velocities are for the γ ray of 37.13 keV. The coupling is eQVzz, for the ground level's tabulated quadrupole moment Q of −543 mb (Stone, IAEA, INDC(NDS)-0833, 2021).", "The isomer shift is against InSb, from the density at the nucleus by a straight line that is fitted to the measured shifts of 16 sites. In our tests that line put InSb itself at +0.47 mm/s, and not at zero. How well it ranks similar crystals hasn't been tested.", "Spin–orbit coupling is left out, which can move the gradients at and beside Sb. In our tests it moved some heavy elements' by next to nothing, and Bi's in Bi₂Se₃ by over half."], "structure": {"cell": {"a": 12.544, "b": 5.665, "c": 8.582, "beta": 132.5}, "sites": [["Ba", "4i", 0.2638, 0, 0.7198], ["Pd", "4i", 0.2452, 0, 0.1038], ["Pd", "8j", 0.0199, 0.2396, 0.7676], ["Cu", "2a", 0, 0, 0], ["Sb", "2d", 0, 0.5, 0.5]], "relaxed_in": "r²SCAN", "starting_structure": "a calculated one from the Alexandria database"}, "values": {"sites": {"Sb": {"isomer_shift_mm_per_s": 1.87, "quadrupole_coupling_mm_per_s": 5.59, "Vzz_1e21_V_per_m2": -12.8, "asymmetry": 0.14, "Vzz_axis": "at 36° to its shortest bond (to Pd)"}}}, "ground_state": {"method": "r²SCAN", "program": "dft", "energy_above_hull_meV_per_atom": 75, "magnetic_order": "none"}, "notes_on_the_results": {"notes": ["By Löwdin's projections, Sb's valence shell holds 1.50 s and 3.41 p electrons, of which the p orbital along the axis of Vzz holds 1.21 electrons, and the two across it 1.10 each on average. These counts move charge from anions to cations, so they compare only between sites with like neighbours, and to about 0.03 electron. In our tests an imbalance of under 0.2 electron followed the gradient poorly. In a few test crystals an s electron was worth about −19 mm/s of shift, and a p electron +1."]}, "run_times": {"this_property": ["r²SCAN single point with electric field gradients, 2 runs (10 atoms): 22 s (864 k-points) and 80 s (2,025 k-points) on 16 vCPUs.", "r²SCAN single point (10 atoms, 384 k-points): 25 s on 16 vCPUs (AMD EPYC).", "Together these used 34 vCPU-minutes."]}}